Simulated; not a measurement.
{"formula": "YbSiF7", "space_group": "P2_1", "property": "orbital make-up of the electronic states", "method": {"name": "r²SCAN, with Löwdin's projections of the states", "program": "our DFT code", "known_error": "In our tests on 61 crystals, our DFT code and VASP agreed within 0.05 eV on a centre and 1 point on a share nine times in ten, but another choice of orbitals often changes a share by 10 to 60% of itself, and typically moves a centre by 0.1 eV, or by 0.3 for an early metal's d and 0.7 for a metal's p."}, "notes": ["Our DFT code projects the states on free atoms' orbitals, made orthogonal by Löwdin's method, and our own script averages over energy, so counts and shares are approximate.", "A shell's centre is the mean energy of the middle 80% of its filled states, over all its element's atoms, and its marks are the means around their 10% and 90% points. Its count includes its share of the bonds, so a formally empty shell has one too.", "What a shell has below the lowest energy that is counted, as in the 2s bands of N, O and F, is left out, so its count can be short.", "Energies are from the valence-band top, and states are counted down to −12 eV. A shell may have gaps between its marks, so its centre is a mean and needn't be a level. Weight in a distant band can pull a mark far out, and the centre too.", "The shares of the highest filled and the lowest empty state are means over any states that are degenerate with them. Those within 0.3 eV can differ, since a flatter band nearby can outweigh that state.", "The rest of the states lies in shells that aren't named, such as most elements' outer s, or in no orbital, as between the atoms. Most metals' empty p shells aren't projected on, so their neighbours' counts and shares take in part of that weight.", "The d shell of Yb is wide enough to take in part of the neighbours' states, so its weight in the filled states can be too high.", "These states are calculated without spin–orbit coupling, which would split Yb 4f.", "The remaining notes are on the crystal's structure and ground state.", "r²SCAN binds trivalent Yb too weakly, by about 0.6 eV for each Yb atom beyond its usual error, and divalent YbCl₂ by 0.4, in our tests against measurement. It also puts Yb's filled 4f levels too high, which narrows the gap of a compound of divalent Yb or closes it.", "Beside the open 4f shell of trivalent Ce, Eu or Yb, the gap in r²SCAN usually opens at the 4f levels, and was 4 to 8 times too narrow in our tests on five oxides.", "With spin–orbit coupling a gap in r²SCAN is usually too narrow, so it needn't be nearer the real one than the gap without.", "r²SCAN can choose the wrong magnetic order, or give one to a crystal that really has none."], "caution": "The crystal's structure or ground state is in some doubt; see the notes after the results.", "structure": {"cell": {"a": 5.662, "b": 5.156, "c": 7.615, "beta": 102.03}, "sites": [["Yb", "2a", 0.1629, 0, 0.1891], ["Si", "2a", 0.308, 0.0178, 0.7206], ["F", "2a", 0.0873, 0.7952, 0.7115], ["F", "2a", 0.1006, 0.2606, 0.7], ["F", "2a", 0.0908, 0.6426, 0.0353], ["F", "2a", 0.2686, 0.0064, 0.4955], ["F", "2a", 0.3534, 0.0343, 0.9465], ["F", "2a", 0.4747, 0.2859, 0.2607], ["F", "2a", 0.4791, 0.7474, 0.2769]], "relaxed_in": "r²SCAN", "starting_structure": "a guess, made by putting other elements into another crystal's structure, and relaxing or resizing it with learned potentials"}, "values": {"filled_shells": {"Yb 5d": {"electrons_per_atom": 0.9, "centre_eV": -3.83, "lower_mark_eV": -5.9, "upper_mark_eV": -2.1}, "Yb 4f": {"electrons_per_atom": 13.0, "centre_eV": -1.06, "lower_mark_eV": -2.3, "upper_mark_eV": -0.1}, "Si 3p": {"electrons_per_atom": 0.6, "centre_eV": -5.68, "lower_mark_eV": -6.0, "upper_mark_eV": -4.3}, "F 2p": {"electrons_per_atom": 5.6, "centre_eV": -3.1, "lower_mark_eV": -5.8, "upper_mark_eV": -1.4}}, "shares_within_0.3_eV_of_the_valence_band_top_percent": {"Yb 4f": 95, "F 2p": 4}, "shares_within_0.3_eV_of_the_conduction_band_bottom_percent": {"Yb 4f": 96, "F 2p": 3}, "shares_of_the_highest_filled_state_percent": {"Yb 4f": 92, "F 2p": 7, "the rest": 1}, "shares_of_the_lowest_empty_state_percent": {"Yb 4f": 97, "F 2p": 2, "the rest": 1}, "other_spins_edge_below_the_valence_band_top_eV": 0.9, "other_spins_edge_above_the_conduction_band_bottom_eV": 6.46, "top_and_bottom_have_opposite_spins": false}, "ground_state": {"method": "r²SCAN", "program": "our DFT code", "energy_above_hull_meV_per_atom": 0, "magnetic_order": "ferromagnetic", "kind_of_order_is_decided_in_this_method": false}, "notes_on_the_results": {"notes": ["The remaining notes are on the crystal's structure and ground state.", "The magnetic order is undecided, since the lowest states are too close to rank with confidence."]}, "run_times": {"this_property": ["Our DFT code, r²SCAN single point with density of states (18 atoms, 100 k-points, 880-point k-mesh for the density of states, spin-polarised): 4.0 min on 16 vCPUs (Intel Xeon)."]}}